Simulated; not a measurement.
{"formula": "TmAuGe", "space_group": "P6_3mc", "property": "Seebeck coefficient against doping and temperature", "of": {"carriers": "holes"}, "method": {"name": "Boltzmann equation at a constant relaxation time, on HSE06's bands without spin–orbit coupling, as our own script fitted them to its levels and r²SCAN's", "program": "Our DFT code and BoltzTraP2 26.3.1", "known_error": "In our tests on five undoped semimetals at 300 K, it had the wrong sign in two, and missed the measured coefficients by 8 to 79 μV/K, while it gave another, Fe₂VAl, a false gap of about 1 eV. In later tests with our DFT code on ScAs and WSi₂, whose bands overlap by over 1 eV, it had the right signs, and missed their small coefficients by up to 7 μV/K. Our only test on a doped crystal whose bands overlap by over 0.1 eV in r²SCAN was Cu₃SbSe₄, which is really a semiconductor, and there it missed measured coefficients by up to 370 μV/K. Those tests were with spin–orbit coupling."}, "notes": ["BoltzTraP2 interpolated the bands from 757 k-points that symmetry leaves distinct, and misses further points near the edges by about 3 meV.", "Each mass is that of one parabolic band with as many holes and the same conductivity or Seebeck coefficient. Those are of the holes alone, and count the undoped crystal's own among them.", "The values without an axis are for grains of all orientations side by side.", "While one sign of carrier conducts, the coefficient depends on how the relaxation time changes with energy, and not on its length. The second set of values has scattering in proportion to the density of states, which in doped crystals missed measurements by more, nearly always falling short, and sometimes had the wrong sign. Among undoped semimetals it had the measured sign in CoSi, NbP, NbAs, TaAs and ScAs, but on r²SCAN's bands not in Fe₂VAl.", "Doping only moves the Fermi level in the static crystal's bands, which is crude at 10²¹ per cm³. Phonon drag and polarons are left out, and whether the crystal can be so doped or so heated isn't calculated.", "The remaining notes are on the crystal's structure and ground state.", "Tm is calculated as trivalent, with its 4f electrons held in the core, so their moment and levels are left out. Its PAW file is pslibrary's, regenerated with an added f projector that was set by agreement with VASP.", "The ground state's values with spin–orbit coupling are our DFT code's without it, plus the changes that VASP finds in r²SCAN, since our DFT code can't add it with our PAW files that hold 4f electrons in the core."], "caution": "Some of these results are doubtful; see the notes after them.", "values": {"seebeck_coefficient_microvolt_per_K": null}, "structure": {"cell": {"a": 4.401, "c": 7.199}, "sites": [["Tm", "2a", 0, 0, 0], ["Au", "2b", "1/3", "2/3", 0.2031], ["Ge", "2b", "1/3", "2/3", 0.7941]], "relaxed_in": "r²SCAN", "starting_structure": "a calculated one from the Materials Project"}, "ground_state": {"method": "r²SCAN", "program": "our DFT code", "energy_above_hull_meV_per_atom": 0, "magnetic_order_without_4f_moments": "none"}, "notes_on_the_results": {"notes": ["The fit to HSE06's levels misses by more than our check allows. So the figures are only a guide, and aren't counted as this crystal's values.", "The bands are r²SCAN's, corrected by a fit to HSE06's own levels at 98 k-points. Near the edges the fit misses a point that is left out of it by about 34 meV, on average.", "The bands have an overlap of 0.62 eV, against an overlap of 0.47 eV in r²SCAN. A narrow gap or an overlap can change much with the method, and these results with it. The 4f electrons of Tm are held in the core. That leaves out their moments, which would scatter the carriers, and their levels, which may lie in the gap and trap them.", "Within 0.3 eV of their top, the valence bands have maxima at Γ (one valley) and at Γ (one valley, 0.02 eV lower). Near the conduction band's bottom the fit misses one of HSE06's own levels by 26 meV.", "These bands leave out spin–orbit coupling, which our DFT code can't give with the PAW files that we made to hold 4f in the core. It would change the coefficient wherever it splits or moves a band's edge. In VASP's r²SCAN, the bands have an overlap of 0.44 eV with it, and an overlap of 0.46 eV without.", "If the real crystal has a gap, even HSE06 may leave it too narrow or closed, since the structure was relaxed without one, which can move the bonds that set it.", "The undoped crystal's own electrons and holes change the coefficient by 10 μV/K or more up to 10²⁰ per cm³ at 300 K, up to 10²⁰ at 600 K and up to 10²⁰ at 900 K, and the second set's often at heavier doping and lower temperature too. Those values, of which some even have their sign reversed, hang on the overlap, and on giving electrons and holes the same relaxation time.", "The undoped values hang on the overlap, and the coefficient above all on the assumption that electrons and holes have the same relaxation time. At 300, 600 and 900 K the two sets disagree even in its sign, so the bands alone don't settle it.", "A null Seebeck coefficient at one doping is where the Fermi level would lie over 0.5 eV beyond the overlap, which wasn't calculated.", "The highest power factor is sought among the dopings of 10¹⁷ to 10²¹ per cm³ that give the coefficient the carriers' own sign, and leave the Fermi level within 0.5 eV of the overlap. At 300, 600 and 900 K it is still rising at one of those limits. At 300, 600 and 900 K its coefficient is under 100 μV/K in size, so the carriers' own conduction of heat would leave a poor thermoelectric.", "The remaining notes are on the crystal's structure and ground state.", "Learned potentials relaxed some other structures of this formula and put them higher, and DFT didn't calculate them, so one may still be lower."]}, "run_times": {"this_property": ["Our DFT code, r²SCAN single point with band energies, 8 runs (6 atoms, 600 k-points): from 14 s (bands at 21 k-points) to 33 s (bands at 209 k-points) on 4 vCPUs (Intel Xeon), summing to 2.7 min.", "Gaussian-process model of a hybrid's correction to the bands, 5 runs: 2 to 3 s each on 4 vCPUs, summing to 12 s.", "Our DFT code, HSE06 single point with band energies, 4 runs (6 atoms, 75 k-points, light settings): from 1.9 min (bands at 20 k-points) to 2.9 min (bands at 28 k-points) on 16 vCPUs (AMD EPYC), summing to 9.4 min.", "BoltzTraP2, band interpolation and Boltzmann transport (6 atoms, 10 bands, 757 irreducible k-points): 49 s on 4 vCPUs (Intel Xeon).", "BoltzTraP2, band interpolation and search for valleys (6 atoms, 10 bands, 757 irreducible k-points): 50 s on 4 vCPUs (AMD EPYC).", "Together these used 2.8 vCPU-hours."]}}